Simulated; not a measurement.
{"formula": "LiPd2Al4", "space_group": "R-3m", "property": "relaxed structure and formation energy", "method": {"name": "r²SCAN", "program": "dft", "known_error": "On alloys and other crystals with few anions or none in our tests, it missed measured formation enthalpies by 0.05 eV per atom and volumes by 1.5% on average. Its competing phases and elements may have used any of our builds. Put on one zero, their energies agreed within 0.13 meV per atom in nine of ten, but about one magnetic run in fifty ended in another state."}, "notes": ["A learned potential took the relaxation's first steps, and DFT finished it. No distortion of lower symmetry was looked for, except any that an order of spins or orbitals brings, so the crystal may be unstable against one.", "The hull is built from a list of measured and predicted phases of these elements, in the same method. Most of those were relaxed by a learned potential and then loosely by DFT, which in a few left the potential's cell as it was.", "In our tests the cohesive energies of 22 transition metals missed by 0.4 eV per atom on average, and a compound carries its elements' errors in proportion.", "The states at the Fermi level are averaged over about 0.1 eV.", "A label such as Al1 counts that element's sites, in the structure's order.", "The formation energy is relative to bcc Li, fcc Pd (ferromagnetic in r²SCAN, unlike the real metal; the moments lower that metal by about 10 meV per Pd atom) and fcc Al.", "Our list of phases has no other structure of this formula, so none was compared."], "structure": {"cell": {"a": 4.251, "c": 20.533}, "sites": [["Li", "3a", 0, 0, 0], ["Pd", "6c", 0, 0, 0.2527], ["Al", "6c", 0, 0, 0.1291], ["Al", "6c", 0, 0, 0.3826]], "relaxed_in": "r²SCAN", "before_relaxation": {"source": "a guess, made by putting other elements into another crystal's structure, and relaxing or resizing it with learned potentials", "space_group": "R-3m", "cell": {"a": 4.254, "c": 20.547}, "sites": [["Li", "3a", 0, 0, 0], ["Pd", "6c", 0, 0, 0.2523], ["Al", "6c", 0, 0, 0.1294], ["Al", "6c", 0, 0, 0.3832]]}}, "values": {"formation_energy_eV_per_atom": -0.666, "energy_above_hull_meV_per_atom": 0, "cohesive_energy_eV_per_atom": 4.12, "band_gap_eV": 0.0, "states_at_fermi_level_per_eV_per_atom": 0.29, "unenhanced_sommerfeld_coefficient_mJ_per_K2_per_mol_of_atoms": 0.69, "density_g_per_cm3": 5.08, "volume_Å3_per_atom": 15.3, "magnetic_order": "none", "dimensions_of_bonding": 3, "is_polar": false, "nearest_neighbours_Å": {"Pd–Al": 2.54, "Li–Al": 2.65}, "neighbours": {"Li": "8 Al at 2.65 Å and 6 Pd at 2.96 Å", "Pd": "8 Al (4 at 2.54, 3 at 2.65 and 1 at 2.67 Å) and 3 Li at 2.96 Å", "Al1": "4 Pd (1 at 2.54 and 3 at 2.65 Å), 1 Li at 2.65 Å and 6 Al (3 at 2.90 and 3 at 2.95 Å)", "Al2": "4 Pd (3 at 2.54 and 1 at 2.67 Å), 3 Li at 2.65 Å and 3 Al at 2.95 Å"}, "lowest_mixture_of_other_formulas": [{"formula": "Pd2Al3", "space_group": "P-3m1", "share_of_atoms": 0.357, "formation_energy_eV_per_atom": -0.804, "structure_is_from": "the Materials Project"}, {"formula": "LiPdAl3", "space_group": "Pm-3m", "share_of_atoms": 0.357, "formation_energy_eV_per_atom": -0.53, "structure_is_by_analogy": true}, {"formula": "LiPdAl2", "space_group": "Fm-3m", "share_of_atoms": 0.286, "formation_energy_eV_per_atom": -0.653, "structure_is_from": "the Materials Project"}], "energy_above_that_mixture_meV_per_atom": -3}, "notes_on_the_results": {"notes": ["The relaxed crystal is itself among the listed phases, one built by analogy with a form of LiNi₂Al₄.", "No moments survive from a start with parallel spins."]}, "run_times": {"relaxation_and_ground_state": ["The learned potential PET-MAD, first guess at the structure, which DFT may not use (7 atoms): 11 s on 4 vCPUs (AMD EPYC).", "r²SCAN single point, 4 runs (7 atoms): from 6 s (320 k-points, light settings) to 11 s (864 k-points) on 4 vCPUs (Intel Xeon), summing to 34 s.", "r²SCAN relaxation (7 atoms, 392 k-points, 5 steps): 13 s on 4 vCPUs (Intel Xeon).", "r²SCAN relaxation (7 atoms, 864 k-points, 5 steps): 7 s on 16 vCPUs (Intel Xeon).", "r²SCAN single point with band energies (7 atoms, 500 k-points, bands at 213 k-points): 15 s on 4 vCPUs (Intel Xeon).", "Together these used 6.7 vCPU-minutes."]}}